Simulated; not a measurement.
{"formula": "Sc6Os7Al16", "space_group": "Fm-3m", "property": "Bader charges", "method": {"name": "r²SCAN, with Bader's analysis of the density", "program": "our DFT code", "known_error": "In our tests on over 100 crystals, our DFT code's and VASP's mean charges of an element differed by 0.01 e in the median, and by about 0.3 e at most, in perchlorates, where our DFT code's match a calculation with all the electrons."}, "notes": ["Sites are numbered by element in the order of the structure's list, and are given only where an element's atoms differ by 0.05 e or more.", "A Bader charge is not an oxidation state: in a salt it's usually smaller, and in an alloy it also counts how the atoms share the space.", "Our own script averages the atoms' charges, and gives any maximum of the density on a bond between two like atoms of a non-metal or metalloid to those atoms.", "Electrons between the atoms, as in an electride, count as an atom's unless the density has a maximum there.", "The values leave out spin–orbit coupling."], "values": {"mean_charges_e": {"Sc": 1.48, "Os": -5.2, "Al": 1.72}, "charges_of_unlike_sites_e": {"Os1": -4.7, "Os2": -5.29, "Al1": 1.8, "Al2": 1.64}, "mean_basin_volumes_Å3": {"Sc": 12.5, "Os": 39.2, "Al": 7.5}}, "structure": {"cell": {"a": 12.341}, "sites": [["Sc", "24e", 0.2856, 0, 0], ["Os", "4a", 0, 0, 0], ["Os", "24d", 0, 0.25, 0.25], ["Al", "32f", 0.1211, 0.1211, 0.1211], ["Al", "32f", 0.3366, 0.3366, 0.3366]], "relaxed_in": "r²SCAN", "starting_structure": "a calculated one from the Materials Project"}, "ground_state": {"method": "r²SCAN", "program": "our DFT code", "energy_above_hull_meV_per_atom": 3, "magnetic_order": "none"}, "notes_on_the_results": {"notes": ["The remaining notes are on the crystal's structure and ground state.", "Spin–orbit coupling takes the ground state's density of states at the Fermi level from 0.44 to 0.55 per eV per atom."]}, "run_times": {"this_property": ["Our DFT code, r²SCAN single point with Bader charges (29 atoms, 6×6×6 k-mesh): 27 s on 16 vCPUs (AMD EPYC)."]}}